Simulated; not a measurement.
{"formula": "Nd4S3Br6", "space_group": "C2/c", "property": "electric field gradients and quadrupole couplings", "method": {"name": "r²SCAN+rVV10", "program": "our DFT code", "known_error": "In our tests on 74 crystals, 83 quadrupole couplings of various elements lay typically 10% from the measured ones, and within 25% four times in five, though small ones can be far off."}, "notes": ["The gradients are for atoms at rest. Vzz is the tensor's principal value of largest size. A coupling is the size of eQVzz/h, for the isotope's tabulated quadrupole moment Q (Stone, IAEA, INDC(NDS)-0833, 2021). A site's number counts its element's sites in the structure's order.", "Any hyperfine field from the 4f moments of Nd is left out.", "The remaining notes are on the crystal's structure and ground state.", "Nd is calculated as trivalent, with its 4f electrons held in the core, so their moment and levels are left out. Its PAW file is pslibrary's, regenerated with an added f projector that was set by agreement with VASP.", "The gap in r²SCAN+rVV10 is usually too narrow, but the 4f levels that are left out, above all Pr's and Tb's, can really lie inside a wide gap, and make the real one narrower still."], "caution": "Some of these results are doubtful; see the notes after them.", "values": {"sites": {"Nd1": {"Vzz_1e21_V_per_m2": null}, "Nd2": {"Vzz_1e21_V_per_m2": null}, "S1": {"Vzz_1e21_V_per_m2": 1.36, "asymmetry": 0.42, "isotope": "33S", "quadrupole_coupling_size_MHz": 2.28, "highest_NQR_line_MHz": 1.17}, "S2": {"Vzz_1e21_V_per_m2": 1.51, "asymmetry": 0.31, "isotope": "33S", "quadrupole_coupling_size_MHz": 2.54, "highest_NQR_line_MHz": 1.29}, "Br1": {"Vzz_1e21_V_per_m2": 9.61, "asymmetry": 0.49, "Vzz_axis": "at 17° to its shortest bond (to Nd)", "isotope": "79Br", "quadrupole_coupling_size_MHz": 71.7, "highest_NQR_line_MHz": 37.3}, "Br2": {"Vzz_1e21_V_per_m2": 11.8, "asymmetry": 0.96, "Vzz_axis": "at 15° to its shortest bond (to Nd)", "isotope": "79Br", "quadrupole_coupling_size_MHz": 87.7, "highest_NQR_line_MHz": 50.2}, "Br3": {"Vzz_1e21_V_per_m2": -14.8, "asymmetry": 0.62, "Vzz_axis": "at 85° to its shortest bond (to Nd)", "isotope": "79Br", "quadrupole_coupling_size_MHz": 110, "highest_NQR_line_MHz": 58.5}}}, "structure": {"cell": {"a": 29.376, "b": 6.849, "c": 7.172, "beta": 94.68}, "sites": [["Nd", "8f", 0.057, 0.1917, 0.4836], ["Nd", "8f", 0.1714, 0.1939, 0.0946], ["S", "4e", 0, 0.9452, 0.25], ["S", "8f", 0.1166, 0.0545, 0.7901], ["Br", "8f", 0.0517, 0.3908, 0.1081], ["Br", "8f", 0.156, 0.4045, 0.4469], ["Br", "8f", 0.2355, 0.0855, 0.8118]], "relaxed_in": "r²SCAN+rVV10", "starting_structure": "a measured one from the Crystallography Open Database"}, "ground_state": {"method": "r²SCAN+rVV10", "program": "our DFT code", "energy_above_hull_meV_per_atom": 1, "magnetic_order_without_4f_moments": "none"}, "notes_on_the_results": {"notes": ["In 10²¹ V/m², Vzz comes out as −7.91 (asymmetry 0.48) at Nd1 and +9.18 (asymmetry 0.51) at Nd2. That isn't given as a value, since the 4f electrons are frozen as a round shell, which leaves out their own gradient.", "By Löwdin's projections, Br1's p orbital along the axis of Vzz holds 1.74 electrons, and the two across it 1.85 each on average; Br2's p orbital along the axis of Vzz holds 1.72 electrons, and the two across it 1.85 each on average; Br3's p orbital along the axis of Vzz holds 1.90 electrons, and the two across it 1.76 each on average. These counts move charge from anions to cations, so they compare only between sites with like neighbours, and to about 0.03 electron. In our tests an imbalance of under 0.2 electron followed the gradient poorly.", "Where the asymmetry is near 1, Vzz's sign and axis say little."]}, "run_times": {"this_property": ["Our DFT code, r²SCAN+rVV10 single point with electric field gradients (26 atoms, 60 k-points): 25 s on 16 vCPUs (AMD EPYC).", "Our DFT code, r²SCAN+rVV10 single point (26 atoms, 60 k-points): 38 s on 16 vCPUs (AMD EPYC).", "Together these used 17 vCPU-minutes."]}}